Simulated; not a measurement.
{"formula": "La6As2SeS3", "space_group": "C2/m", "property": "Bader charges", "method": {"name": "r²SCAN+rVV10, with Bader's analysis of the density", "program": "our DFT code", "known_error": "In our tests on over 100 crystals, our DFT code's and VASP's mean charges of an element differed by 0.01 e in the median, and by about 0.3 e at most, in perchlorates, where our DFT code's match a calculation with all the electrons."}, "notes": ["A Bader charge is not an oxidation state: in a salt it's usually smaller, and in an alloy it also counts how the atoms share the space.", "Our own script averages the atoms' charges, and gives any maximum of the density on a bond between two like atoms of a non-metal or metalloid to those atoms.", "Electrons between the atoms, as in an electride, count as an atom's unless the density has a maximum there."], "values": {"mean_charges_e": {"La": 1.61, "As": -1.78, "Se": -1.46, "S": -1.54}, "mean_basin_volumes_Å3": {"La": 22.9, "As": 33.9, "Se": 32.6, "S": 29.1}}, "structure": {"cell": {"a": 18.486, "b": 4.258, "c": 8.477, "beta": 103.01}, "sites": [["La", "4i", 0.1663, 0, 0.585], ["La", "4i", 0.1697, 0, 0.0827], ["La", "4i", 0.4991, 0, 0.2587], ["As", "4i", 0.3343, 0, 0.6686], ["Se", "2a", 0, 0, 0], ["S", "2c", 0, 0, 0.5], ["S", "4i", 0.3338, 0, 0.1661]], "relaxed_in": "r²SCAN+rVV10", "starting_structure": "a calculated one from the Alexandria database"}, "ground_state": {"method": "r²SCAN+rVV10", "program": "our DFT code", "energy_above_hull_meV_per_atom": 7, "magnetic_order": "none"}, "run_times": {"this_property": ["Our DFT code, r²SCAN+rVV10 single point with Bader charges (12 atoms, 288 k-points): 36 s on 16 vCPUs (AMD EPYC)."]}}